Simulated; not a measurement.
{"formula": "Na2CuRhF8", "space_group": "P-1", "property": "effective masses", "method": {"name": "r²SCAN without spin–orbit coupling or phonons, as the bare bands' conductivity masses, averaged over each edge's carriers at 300 K", "program": "The DFT code and BoltzTraP2 26.3.1"}, "notes": ["A carrier's mass is the harmonic mean over directions.", "The distance to the next band is the least at one k-point, among the states within 0.1 eV of the edge.", "The moments are held in their order, which a real crystal may have lost at 300 K. Another order, even of nearly the same energy, can halve or double a heavy mass.", "Values are capped at 50 mₑ. A heavier mass is only rough, and the interpolation's noise can make it far too light.", "The remaining notes are on the crystal's structure and ground state.", "r²SCAN can choose the wrong magnetic order, or give one to a crystal that really has none."], "caution": "Some of these results are doubtful; see the notes after them.", "values": {"electron_mass_mₑ": "over 50", "electron_masses_by_direction_mₑ": {"at 3° from c": "over 50", "at 4° from the normal to the ac plane": "over 50", "normal to the bc plane": "over 50"}, "electron_density_of_states_mass_mₑ": 33, "effective_density_of_conduction_states_at_300_K_per_cm3": 4.7e+21, "distance_to_the_next_conduction_band_of_its_spin_eV": 1.58, "hole_mass_mₑ": 50, "hole_masses_by_direction_mₑ": {"along c": 17, "normal to the ac plane": "over 50", "at 2° from a": "over 50"}, "hole_density_of_states_mass_mₑ": 23, "effective_density_of_valence_states_at_300_K_per_cm3": 2.7e+21, "distance_to_the_next_valence_band_of_its_spin_eV": 0.12}, "structure": {"cell": {"a": 4.886, "b": 4.921, "c": 6.613, "alpha": 87.83, "beta": 87.72, "gamma": 86.41}, "sites": [["Na", "2i", 0.4834, 0.4835, 0.7608], ["Cu", "1a", 0, 0, 0], ["Rh", "1b", 0, 0, 0.5], ["F", "2i", 0.1654, 0.1547, 0.7333], ["F", "2i", 0.2024, 0.1873, 0.294], ["F", "2i", 0.2676, 0.7246, 0.0007], ["F", "2i", 0.2745, 0.7107, 0.5004]], "relaxed_in": "r²SCAN", "starting_structure": "a calculated one from the Alexandria database"}, "ground_state": {"method": "r²SCAN", "program": "dft", "energy_above_hull_meV_per_atom": 23, "magnetic_order": "antiferromagnetic", "kind_of_order_is_decided_in_this_method": false}, "notes_on_the_results": {"notes": ["Electrons: 650 mₑ at 3° from c, 910 at 4° from the normal to the ac plane and 38000 normal to the bc plane, with a harmonic mean of 1100. Their density-of-states mass, with all bands and valleys, is 32.9 mₑ. At the edge's own wavevector, the next band of its spin lies 1.72 eV higher. Among the states within 0.1 eV of the edge, that vertical distance falls to about 1.58 eV.", "Holes: 16.8 mₑ along c, 1500 normal to the ac plane and 3900 at 2° from a, with a harmonic mean of 49.6. Their density-of-states mass, with all bands and valleys, is 22.7 mₑ. At the edge's own wavevector, the next band of its spin lies 0.12 eV lower. Among the states within 0.1 eV of the edge, that vertical distance is no smaller.", "The gap of these bands, 0.48 eV, is well under HSE06's, 2.49, but HSE06 can overstate the gaps of such compounds, so either may be the nearer.", "The magnetic cell is twice as large as the crystal's primitive cell. That folds the bands, so the next band can be the same one, brought from another wavevector.", "The remaining notes are on the crystal's structure and ground state.", "The magnetic order is undecided, since the lowest states are too close to rank with confidence.", "Without a U, the gap in r²SCAN of a compound with moments on an open d shell can be several times too narrow.", "The ground state leaves out spin–orbit coupling, which is strong on Rh, and can change or remove the moments, and with them the order and any gap."], "on_the_method": {"known_error": "We have no test on magnets or on bands as narrow as its electrons' and holes', whose masses depend strongly on the functional, and whose real carriers often hop as small polarons."}}, "run_times": {"this_property": ["r²SCAN single point with band energies, 4 runs (24 atoms, 120 k-points, spin-polarised): from 51 s (bands at 91 k-points) to 84 s (bands at 320 k-points) on 16 vCPUs (Intel Xeon), summing to 4.6 min.", "BoltzTraP2, band interpolation and Boltzmann transport (24 atoms, 12 bands, 335 irreducible k-points): 6 s on 4 vCPUs (Intel Xeon).", "Together these used 74 vCPU-minutes."]}}